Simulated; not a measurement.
{"formula": "Na3FeO4", "space_group": "P2/c", "property": "relaxed structure and formation energy", "method": {"name": "r²SCAN+U (U = 2.5 eV on Fe)", "program": "dft", "known_error": "On oxides and halides with a U in our tests, it missed measured formation enthalpies by 0.03 eV per atom and volumes by 1% on average. Its competing phases and elements may have used any of our builds. Put on one zero, their energies agreed within 0.13 meV per atom in nine of ten, but about one magnetic run in fifty ended in another state."}, "notes": ["A learned potential took the relaxation's first steps, and DFT finished it. No distortion of lower symmetry was looked for, except any that an order of spins or orbitals brings, so the crystal may be unstable against one.", "The hull is built from a list of measured and predicted phases of these elements, in the same method. Most of those were relaxed by a learned potential and then loosely by DFT, which in a few left the potential's cell as it was.", "The energies of the metals with a U, and of O₂, F₂ and Cl₂, each have a shift that is fitted to measured formation enthalpies.", "A label such as Na1 counts that element's sites, in the structure's order.", "The formation energy is relative to bcc Na, Fe's fitted energy and O₂'s fitted energy.", "The relaxed crystal is itself among the listed phases, one from the Materials Project.", "Its gap is called direct or indirect in the zone of the magnetic cell, which is twice as large as the crystal's primitive cell and folds its bands.", "In our tests on oxides, the gap in r²SCAN with a U missed measured ones by 0.5 eV on average, and was about as often too wide as too narrow.", "r²SCAN+U can choose the wrong magnetic order, or give one to a crystal that really has none."], "structure": {"cell": {"a": 5.653, "b": 6.368, "c": 5.187, "beta": 109.76}, "sites": [["Na", "2e", 0, 0.1168, 0.25], ["Na", "2e", 0, 0.6272, 0.25], ["Na", "2f", 0.5, 0.3817, 0.25], ["Fe", "2f", 0.5, 0.8735, 0.25], ["O", "4g", 0.284, 0.321, 0.5506], ["O", "4g", 0.3124, 0.097, 0.9915]], "relaxed_in": "r²SCAN+U (U = 2.5 eV on Fe)", "before_relaxation": {"source": "a calculated one from the Materials Project", "space_group": "P2/c", "cell": {"a": 5.636, "b": 6.324, "c": 5.146, "beta": 109.77}, "sites": [["Na", "2e", 0, 0.1151, 0.25], ["Na", "2e", 0, 0.6255, 0.25], ["Na", "2f", 0.5, 0.381, 0.25], ["Fe", "2f", 0.5, 0.8726, 0.25], ["O", "4g", 0.2842, 0.3211, 0.5502], ["O", "4g", 0.3124, 0.0974, 0.993]]}}, "values": {"formation_energy_eV_per_atom": -1.538, "energy_above_hull_meV_per_atom": 21, "band_gap_eV": 1.41, "gap_is_direct": false, "least_direct_gap_eV": 1.43, "density_g_per_cm3": 3.57, "volume_Å3_per_atom": 10.98, "magnetic_order": "antiferromagnetic", "kind_of_order_is_decided_in_this_method": true, "net_moment_μB_per_formula_unit": 0.0, "dimensions_of_bonding": 3, "is_polar": false, "nearest_neighbours_Å": {"Fe–O": 1.8, "Na–O": 2.21}, "neighbours": {"Na1": "6 O (2 at 2.24, 2 at 2.25 and 2 at 2.56 Å)", "Na2": "6 O (2 at 2.21, 2 at 2.51 and 2 at 2.67 Å, the nearest two 163° apart) [NaO₆ octahedron, uneven bonds, angles 68 to 103°]", "Na3": "6 O (2 at 2.29, 2 at 2.30 and 2 at 2.31 Å)", "Fe": "6 O (2 at 1.80, 2 at 1.90 and 2 at 2.00 Å) [FeO₆ octahedron, uneven bonds, angles 77 to 96°]", "O1": "1 Fe at 1.80 Å and 5 Na (4 at 2.21 to 2.31 and 1 at 2.67 Å)", "O2": "2 Fe at 1.90 and 2.00 Å (103° apart) and 4 Na at 2.25 to 2.56 Å"}, "shortest_distances_of_other_pairs_Å": {"Na–Na": 2.99, "Fe–Fe": 3.05, "Na–Fe": 3.06}, "lowest_mixture_of_other_formulas": [{"formula": "Na2FeO3", "space_group": "C2/c", "share_of_atoms": 0.75, "formation_energy_eV_per_atom": -1.655, "structure_is_from": "our own calculations"}, {"formula": "Na2O2", "space_group": "P-62m", "share_of_atoms": 0.25, "formation_energy_eV_per_atom": -1.27, "structure_is_from": "the Materials Project"}], "energy_above_that_mixture_meV_per_atom": 21}, "notes_on_the_results": {"notes": ["Through its 6 O, Na1 shares edges with 8 Na and 4 Fe, and corners with 4 Na (Na–O–Na 158 to 160°) and 2 Fe. Through its 6 O, Na2 shares edges with 10 Na and 2 Fe, and corners with 2 Na (Na–O–Na 157°) and 4 Fe. Through its 6 O, Na3 shares edges with 8 Na and 4 Fe, and corners with 6 Na (Na–O–Na 157 to 160°). Through its 6 O, Fe shares edges with 10 Na and 2 Fe, and corners with 6 Na.", "Another structure of this formula, one from the Materials Project in space group C2/m, lies 9 meV per atom below the crystal. That structure has a formation energy of −1.547 eV per atom and 11.1 Å³ per atom, and is listed with 32 atoms in its primitive cell. On its own mesh of k-points, that structure's gap is 1.2 eV in r²SCAN+U (a full calculation may find another magnetic order, and a gap that differs by about 1 eV).", "Occupations of the d shells' natural orbitals, out of 1 for each spin, with U = 2.5 eV on Fe: Fe, majority 1.00, 0.99 × 2, 0.70, 0.69 and minority 0.42, 0.41, 0.22 × 2, 0.21."]}, "run_times": {"relaxation_and_ground_state": ["r²SCAN+U single point, 10 runs (16 atoms): from 7 s (48 k-points, spin-polarised) to 26 s (210 k-points, spin-polarised) on 4 vCPUs, summing to 2.7 min.", "r²SCAN+U single point, 18 runs (spin-polarised): from 4 s (32 atoms, 32 k-points, light settings) to 19 s (32 atoms, 72 k-points, light settings) on 16 vCPUs, summing to 2.9 min.", "r²SCAN+U relaxation (16 atoms, 120 k-points, spin-polarised, 6 steps): 37 s on 4 vCPUs (Intel Xeon 6975P-C).", "r²SCAN+U relaxation (32 atoms, 30 k-points, spin-polarised, 5 steps): 7 s on 16 vCPUs (AMD EPYC).", "r²SCAN+U single point with band energies, 2 runs (32 atoms, 108 k-points, spin-polarised): 13 s (bands at 20 k-points) and 79 s (bands at 72 k-points) on 16 vCPUs.", "Together these used 85 vCPU-minutes."]}}